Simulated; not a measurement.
{"formula": "UHf2Se6", "space_group": "C2/m", "property": "magnetic ground state among collinear orders", "method": {"name": "r²SCAN+rVV10", "program": "dft", "known_error": "On compounds of Ce, Yb and the actinides in our tests, it told rightly whether a magnet has a net moment or is an antiferromagnet in 29 of 41, and gave moments to 30 of 43 that have no magnetic order. Its competing phases and elements may have used any of our builds. Put on one zero, their energies agreed within 0.13 meV per atom in nine of ten, but about one magnetic run in fifty ended in another state."}, "notes": ["The moments are spins alone, and a site's is that within a sphere whose radius is about 0.4 of its atom's shortest bond.", "A label such as Se1 counts that element's sites, in the structure's order.", "The values with spin–orbit coupling rest on a further run, with no atom moved and the spins started along c. All the others leave it out. A small change in an actinide's spin doesn't show that the coupling matters little.", "The polarisation is averaged over about 0.1 eV.", "A partly filled 5f shell has several states in r²SCAN, and a calculation can end in one that is up to 0.1 eV per atom above the lowest, with another gap and another ranking of the magnetic orders.", "The moments on uranium are the spins alone, without the orbital moment, which opposes the spin and is usually as large or larger. The real moments on uranium, and their order, may be quite different, or they may vanish.", "r²SCAN+rVV10 can give a metal moments that are too large, or that the real one lacks, and can choose the wrong order."], "caution": "Some of these results are doubtful; see the notes after them.", "structure": {"cell": {"a": 16.807, "b": 3.874, "c": 7.769, "beta": 102.61}, "sites": [["U", "2a", 0, 0, 0], ["Hf", "4i", 0.3295, 0, 0.6577], ["Se", "4i", 0.1721, 0, 0.1028], ["Se", "4i", 0.1678, 0, 0.5815], ["Se", "4i", 0.4922, 0, 0.7357]], "relaxed_in": "r²SCAN+rVV10", "starting_structure": "a calculated one from the Alexandria database"}, "values": {"magnetic_order": "ferromagnetic", "kind_of_order_is_decided_in_this_method": false, "net_moment_μB_per_formula_unit": 2.0, "magnetisation_T": 0.094, "site_moments_μB": {"U": 1.97, "Se1": -0.04, "Se3": -0.07}, "spin_polarisation_at_fermi_level_percent": 100, "whole_band_gap_of_the_insulating_spin_eV": 1.31, "with_spin_orbit": {"sizes_of_spin_moments_μB": {"U": 1.82}, "net_spin_moment_μB_per_formula_unit": 1.89}, "without_it_on_the_same_k_points": {"sizes_of_spin_moments_μB": {"U": 1.97}, "net_spin_moment_μB_per_formula_unit": 2.0}, "list_of_orders": [{"order": "parallel spins", "energy_meV_per_magnetic_atom": 0}, {"order": "spins opposed in none of the U–U pairs at 3.87 Å, all at 7.77 Å and all at 8.62 Å", "energy_meV_per_magnetic_atom": 0.1}, {"order": "spins opposed in none of the U–U pairs at 3.87 Å, all at 7.77 Å and none at 8.62 Å", "energy_meV_per_magnetic_atom": 10.0}, {"order": "spins opposed in none of the U–U pairs at 3.87 Å, none at 7.77 Å and all at 8.62 Å", "energy_meV_per_magnetic_atom": 10.2}, {"order": "spins opposed in all of the U–U pairs at 3.87 Å, all at 7.77 Å and half at 8.62 Å", "energy_meV_per_magnetic_atom": 13.1}]}, "ground_state": {"method": "r²SCAN+rVV10", "program": "dft", "energy_above_hull_meV_per_atom": 49}, "notes_on_the_results": {"notes": ["By their coarse meshes of k-points, the list's energies can be several meV off.", "The magnetic order is undecided, since the lowest states are too close to rank with confidence. One of them has opposed spins and no net moment, and the values are for another.", "This is the lowest state found from 12 collinear starts. The list's distances and energies, per U, are from rougher runs with fewer k-points, on the structure relaxed from parallel spins. With the two compared states relaxed and with the full k-points, the best other state lies 0.3 meV per U higher. The list leaves out further states, from +14.0 up.", "It is a half-metal, with its gap in the minority spin. r²SCAN puts the filled 5f levels of uranium too high and the empty ones too low, which can close a gap, and then makes its magnetic order and spin polarisation unreliable."]}}